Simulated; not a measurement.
{"formula": "Ca2YIrO6", "space_group": "P2_1/c", "property": "surface energy and work function", "of": {"face": "(0 1 0)", "termination": "O, with O at 0.17 Å and Ca at 0.91 Å beneath it as cut"}, "method": {"name": "r²SCAN on a slab", "program": "dft", "known_error": "In our r²SCAN tests on four faces of Fe and Ni, work functions were 0.25 to 1.0 eV too low, and Fe's mean surface energy matched measurement; other magnets' are untested."}, "notes": ["The slab was started in the crystal's magnetic order, and no other was tried at the face.", "The surface stress is rough: in our test on one face of a metal, it went from 0.8 to 1.9 N/m with the mesh and the thickness.", "The moments are sizes, for each element's outermost atoms, however deep those lie. Each is within a sphere whose radius is about 0.4 of its atom's shortest bond, so a change in that bond at the face changes the value by that alone.", "The cut breaks 13.6 Ca–O (2.42 to 2.62 Å), 4.5 Ir–O (1.98 Å) and 4.5 Y–O (2.21 Å) bonds per nm², for the two new faces together.", "The slab is bare and stoichiometric. A learned potential (PET-OMat) chose its cut and starting positions, from which r²SCAN relaxed it. A reconstruction may have been missed, and no other thickness was tried.", "The values leave out spin–orbit coupling.", "The remaining notes are on the crystal's structure and ground state.", "Without a U, r²SCAN can turn an insulating oxide or halide with moments into a metal.", "The magnetic orders were compared without spin–orbit coupling, which is strong on Ir, and can change which is lowest.", "r²SCAN can give a metal moments that are too large, or that the real one lacks, and can choose the wrong order."], "caution": "Some of these results are doubtful; see the notes after them.", "values": {"surface_energy_J_per_m2": 1.38, "work_function_eV": null, "tensile_surface_stress_averaged_over_directions_N_per_m": 0.2, "outer_atoms_move_out_from_slab_middle_A": {"O": -0.36}, "moment_within_spheres_of_topmost_atoms_μB": {"Ir": 0.74}, "their_moment_within_spheres_in_the_crystal_μB": {"Ir": 0.86}}, "structure": {"cell": {"a": 5.552, "b": 5.776, "c": 9.64, "beta": 124.23}, "sites": [["Ca", "4e", 0.2688, 0.0582, 0.7504], ["Y", "2a", 0, 0, 0], ["Ir", "2d", 0.5, 0, 0.5], ["O", "4e", 0.1583, 0.0423, 0.2684], ["O", "4e", 0.2686, 0.6869, 0.0542], ["O", "4e", 0.3811, 0.2161, 0.0617]], "relaxed_in": "r²SCAN", "starting_structure": "a calculated one from the Alexandria database", "slab": {"atoms": 40, "thickness_A": 11.6, "surface_cell": {"a": 5.55, "b": 7.97, "gamma": 90.9}}}, "ground_state": {"method": "r²SCAN", "program": "dft", "energy_above_hull_meV_per_atom": 43, "magnetic_order": "ferromagnetic"}, "notes_on_the_results": {"notes": ["The crystal has next to no gap, but the slab has one of 0.31 eV, and its Fermi level is taken at the middle of that. So its levels are unreliable, and aren't given as values.", "Another cut of this face gives 1.46 J/m².", "The remaining notes are on the crystal's structure and ground state.", "Spin–orbit coupling takes the ground state's density of states at the Fermi level from 0.28 to 0.21 per eV per atom.", "By the formula's charges, its Ir has four 5d electrons, and in an octahedron spin–orbit coupling usually leaves such an ion with no moment (J = 0). So the real crystal may well have no moments on Ir, and no order of them. In our tests K₂OsBr₆ and Ba₂YIrO₆ kept their moments even with the coupling, though both are really non-magnetic (Warzanowski et al., doi:10.1103/PhysRevB.108.125120, 2023; and Hammerath et al., arXiv:1707.06027, 2017)."]}, "run_times": {"this_property": ["The learned potential PET-OMat, first guess at the structure, which DFT may not use (20 atoms): 10 s on 4 vCPUs (AMD EPYC).", "The learned potential PET-OMat, screening and relaxations of candidate slabs, 3 runs (at most 96 atoms): from 98 s (1 face) to 11 min (14 faces) on 16 vCPUs (AMD EPYC), summing to 14 min.", "r²SCAN relaxation in a fixed cell, 4 runs (40 atoms, spin-polarised, cell with vacuum): from 90 s (35 k-points, 6 steps) to 7.7 min (49 k-points, 7 steps) on 16 vCPUs, summing to 17 min.", "r²SCAN single point, 7 runs (spin-polarised): from 39 s (20 atoms, 840 k-points) to 8.0 min (40 atoms, 100 k-points, cell with vacuum) on 16 vCPUs, summing to 19 min.", "r²SCAN single point with band energies (40 atoms, 70 k-points, bands at 29 k-points, spin-polarised, cell with vacuum): 2.5 min on 16 vCPUs (AMD EPYC).", "Together these used 14 vCPU-hours.", "These runs were for 4 cuts of its faces together."]}}